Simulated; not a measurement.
{"formula": "CaSc4Se5", "space_group": "C2/m", "property": "relaxed structure and formation energy", "method": {"name": "r²SCAN", "program": "dft", "known_error": "On compounds other than oxides and halides in our tests, it missed measured formation enthalpies by 0.06 eV per atom and volumes by 1.6% on average. Its competing phases and elements may have used any of our builds. Put on one zero, their energies agreed within 0.13 meV per atom in nine of ten, but about one magnetic run in fifty ended in another state."}, "notes": ["A learned potential took the relaxation's first steps, and DFT finished it. No distortion of lower symmetry was looked for, except any that an order of spins or orbitals brings, so the crystal may be unstable against one.", "The hull is built from a list of measured and predicted phases of these elements, in the same method. Most of those were relaxed by a learned potential and then loosely by DFT, which in a few left the potential's cell as it was.", "In our tests the cohesive energies of 22 transition metals missed by 0.4 eV per atom on average, and a compound carries its elements' errors in proportion.", "The states at the Fermi level are averaged over about 0.1 eV.", "A label such as Sc1 counts that element's sites, in the structure's order.", "The formation energy is relative to fcc Ca, hcp Sc (ferromagnetic in r²SCAN, unlike the real metal; the moments lower that metal by about 40 meV per Sc atom) and trigonal Se.", "Our list of phases has no other structure of this formula, so none was compared."], "structure": {"cell": {"a": 13.032, "b": 3.914, "c": 9.614, "beta": 119.45}, "sites": [["Ca", "2a", 0, 0, 0], ["Sc", "4i", 0.1934, 0, 0.7808], ["Sc", "4i", 0.4075, 0, 0.5943], ["Se", "2c", 0, 0, 0.5], ["Se", "4i", 0.2011, 0, 0.3103], ["Se", "4i", 0.3903, 0, 0.1018]], "relaxed_in": "r²SCAN", "before_relaxation": {"source": "a calculated one from the Alexandria database", "space_group": "C2/m", "cell": {"a": 13.096, "b": 3.915, "c": 9.643, "beta": 119.48}, "sites": [["Ca", "2a", 0, 0, 0], ["Sc", "4i", 0.1949, 0, 0.782], ["Sc", "4i", 0.4066, 0, 0.5955], ["Se", "2c", 0, 0, 0.5], ["Se", "4i", 0.2012, 0, 0.3109], ["Se", "4i", 0.39, 0, 0.102]]}}, "values": {"formation_energy_eV_per_atom": -1.887, "energy_above_hull_meV_per_atom": 46, "cohesive_energy_eV_per_atom": 4.97, "band_gap_eV": 0.0, "states_at_fermi_level_per_eV_per_atom": 0.48, "unenhanced_sommerfeld_coefficient_mJ_per_K2_per_mol_of_atoms": 1.13, "density_g_per_cm3": 4.78, "volume_Å3_per_atom": 21.35, "magnetic_order": "none", "dimensions_of_bonding": 3, "is_polar": false, "nearest_neighbours_Å": {"Sc–Se": 2.64, "Ca–Se": 2.84}, "neighbours": {"Ca": "6 Se (2 at 2.84 and 4 at 2.87 Å) [CaSe₆ octahedron, angles 86 to 94°]", "Sc1": "6 Se at 2.64 to 2.88 Å [ScSe₆ octahedron, angles 83 to 93°]", "Sc2": "6 Se at 2.68 to 2.82 Å [ScSe₆ octahedron, angles 85 to 94°]", "Se1": "6 Sc (2 at 2.64 and 4 at 2.68 Å)", "Se2": "5 Sc (1 at 2.73, 2 at 2.77 and 2 at 2.82 Å) and 1 Ca at 2.84 Å", "Se3": "4 Sc (2 at 2.74, 1 at 2.81 and 1 at 2.88 Å) and 2 Ca at 2.87 Å"}, "shortest_distances_of_other_pairs_Å": {"Sc–Sc": 3.66, "Ca–Ca": 3.91, "Ca–Sc": 3.98}, "lowest_mixture_of_other_formulas": [{"formula": "ScSe", "space_group": "P6_3/mmc", "share_of_atoms": 0.8, "formation_energy_eV_per_atom": -1.836, "structure_is_by_analogy": true}, {"formula": "CaSe", "space_group": "Fm-3m", "share_of_atoms": 0.2, "formation_energy_eV_per_atom": -2.324, "structure_is_from": "the Materials Project"}], "energy_above_that_mixture_meV_per_atom": 46}, "notes_on_the_results": {"notes": ["Through its 6 Se, Ca shares edges with 2 Ca and 10 Sc, and corners with 6 Sc. Through its 6 Se, Sc1 shares edges with 3 Ca and 9 Sc, and corners with 2 Ca and 4 Sc (Sc–Se–Sc 176 to 180°). Through its 6 Se, Sc2 shares edges with 2 Ca and 10 Sc, and corners with 1 Ca and 5 Sc (Sc–Se–Sc 176 to 180°).", "The ScSe in the mixture lies 33 meV per atom below a measured form, which is in space group Fm-3m (COD 1537916).", "No lower state came from starting with parallel or opposed spins."]}, "run_times": {"relaxation_and_ground_state": ["The learned potential PET-MAD, first guess at the structure, which DFT may not use (10 atoms): 13 s on 4 vCPUs (Intel Xeon).", "r²SCAN single point, 3 runs (10 atoms): from 11 s (144 k-points, light settings) to 13 s (48 k-points, spin-polarised) on 4 vCPUs (AMD EPYC), summing to 36 s.", "r²SCAN single point, 9 runs: from 7 s to 16 s (both of those: 10 atoms, 144 k-points, spin-polarised, light settings) on 16 vCPUs, summing to 1.8 min.", "r²SCAN relaxation (10 atoms, 200 k-points, 6 steps): 11 s on 16 vCPUs (AMD EPYC).", "r²SCAN single point with band energies (10 atoms, 216 k-points, bands at 315 k-points): 9 s on 16 vCPUs (AMD EPYC).", "Together these used 37 vCPU-minutes."]}}